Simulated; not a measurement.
{"series": "Permittivity and gap: Ruddlesden–Popper Sr₅Ti₄O₁₃ with n times 1 Sn for Ti, in the lowest arrangement found, stress-free", "what_changes": "the share", "about": "These values are gathered from the members' own records, and the series may have further members that aren't given here. A pair of members is compared in the methods that have both. The methods disagree on it if two put it in opposite orders, each by more than any stated margin, and it's otherwise too close to tell if one is within that margin. Signs are counted likewise. A percentage is null where the mean size is within the margin. Agreement between methods doesn't show that they're right.", "quantities": [{"quantity": "1000 over the mean static permittivity"}, {"quantity": "the permittivity between fields of ±1 MV/cm along the most polarisable axis", "methods_and_checks": [{"for": ["n = 0"], "about": "DFT in VASP at 0 K, in small ordered cells, from structures that the learned potential PET-MAD proposed. Each functional has its own relaxations. Of the checks against measurements that bear on such cells, r²SCAN+rVV10 passed none and missed 1, as the members' records say."}, {"for": ["n = 1 in 2 formula units, Sr₁₀Ti₇SnO₂₆", "n = 2 in 2 formula units, Sr₁₀Ti₆Sn₂O₂₆"], "about": "DFT in VASP at 0 K, in small ordered cells, from structures that the learned potential PET-MAD proposed. Each functional has its own relaxations. Of the checks against measurements that bear on such cells, r²SCAN+rVV10 passed none and missed 1, as the members' records say. A doped cell is one arrangement in one shape of cell, either of which can decide the sign of a change."}], "agreement": {"margin": 4.5, "all methods": {"on_each_pair's_order": {"agree": 3, "disagree": 0}}}}, {"quantity": "the gap, in eV", "methods_and_checks": [{"for": ["n = 0"], "about": "DFT in VASP at 0 K, in small ordered cells, from structures that the learned potential PET-MAD proposed. Each functional has its own relaxations, but for the hybrids and any G₀W₀, which are on the r²SCAN+rVV10 structures. Of the checks against measurements that bear on such cells, HSE06 passed 1 and missed none, as the members' records say."}, {"for": ["n = 1 in 2 formula units, Sr₁₀Ti₇SnO₂₆", "n = 2 in 2 formula units, Sr₁₀Ti₆Sn₂O₂₆"], "about": "DFT in VASP at 0 K, in small ordered cells, from structures that the learned potential PET-MAD proposed. Each functional has its own relaxations, but for the hybrids and any G₀W₀, which are on the r²SCAN+rVV10 structures. Of the checks against measurements that bear on such cells, HSE06 passed 1 and missed none, as the members' records say. A doped cell is one arrangement in one shape of cell, either of which can decide the sign of a change."}], "agreement": {"margin": 0.02, "all methods": {"on_each_pair's_order": {"agree": 2, "disagree": 0, "too_close_to_tell": 1}}}}]}